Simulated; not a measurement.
{"series": "H in the O vacancy + H on a nearby anion → the vacancy + H₂, in a cell of charge +2, at the vacancy that O227 leaves in a stack of amorphous HfO₂ on amorphous InGa₃Zn₂O₈, and in stacks made from the same glass, by the channel's share of In among In and Ga", "what_changes": "the channel's share of In among In and Ga, and with it the glass's own bonds and built-in field, as it rearranged when its cations were replaced. So a change between members is partly an accident of this small cell, and needn't have the sign of the mean over a film", "about": "These values are gathered from the members' own records, and the series may have further members that aren't given here. A pair of members is compared in the methods that have both. The methods disagree on it if two put it in opposite orders, each by more than any stated margin, and it's otherwise too close to tell if one is within that margin. Signs are counted likewise. A percentage is null where the mean size is within the margin. Agreement between methods doesn't show that they're right.", "quantities": [{"quantity": "the barrier from the start, in eV", "methods_and_checks": ["Plane-wave PAW DFT, with waves that fade out about a cutoff of 510 eV and end at 561, the one k-point (¼, ¼, ¼) and 0.01 eV of Gaussian smearing. A learned potential proposed each route, and r²SCAN and HSE06 each relaxed its ends and its elastic band, unless a member's note says otherwise. The other hybrids are single points on HSE06's path, and the other functionals on r²SCAN's. Each member has its own lowest route, so the partner atoms can differ, as well as what the series changes. A route has a start and an end. Each is this route's own local minimum, with the reactants or the products side by side, and their lowest form can lie well under it. Against 10 measured activation energies of H₂'s reaction with dangling bonds and of the H's loss, with zero-point terms, HSE06 was 0.35 eV off on average (16% of their size). That missed our marks, but beat predicting no change between like cases. The others' mean misses were: HISS 0.36 eV (17%), r²SCAN 0.39 eV (18%). At the Si and Ge of a channel, its barriers counted from H₂ in the gas were on average 0.33 eV too low (21%), and its energies to free an H atom 0.48 eV too high (18%). Some of the measured barriers count from H₂ dissolved in the oxide, which could move that first error by 0.1 eV (6%) either way. Those are all in Si, SiGe, SiC or SiO₂, and no other material's, passivant's or step's energy was checked."], "members": [{"member": "25%: a vacancy of O, with amorphous InGa₃Zn₂O₈", "HSE06": 0.61, "HISS": 0.7, "r²SCAN": 0.51}, {"member": "50%: a vacancy of O, with amorphous InGaZnO₄", "note": "The two paths differ in whether In34–O95 changes, so some of the functionals' spread may come from that.", "HSE06": 1.0, "HISS": 1.07, "r²SCAN": 0.91}, {"member": "75%: a vacancy of O, with amorphous In₃GaZn₂O₈", "note": "In r²SCAN the program warned that an end may lie above its minimum, which would make the barrier from it too low. In r²SCAN the path passes a well of at least 0.23 eV, so it is more than one step, and only one of its tops was climbed. The two paths differ in whether Hf170–O229 and In34–O95 change, so some of the functionals' spread may come from that.", "HSE06": 0.81, "HISS": 0.91, "r²SCAN": 0.74}], "agreement": {"margin": 0.05, "all methods": {"on_each_member's_sign": {"agree": 3, "disagree": 0}, "on_each_pair's_order": {"agree": 3, "disagree": 0}}, "HISS against HSE06": {"on_each_member's_sign": {"agree": 3, "disagree": 0}, "on_each_pair's_order": {"agree": 3, "disagree": 0}, "mean_difference": 0.0867, "mean_absolute_difference_as_percent_of_the_mean_size": 10.7, "mean_absolute_difference_in_changes_between_members_as_percent_of_their_mean_size": 7.7}, "r²SCAN against HSE06": {"on_each_member's_sign": {"agree": 3, "disagree": 0}, "on_each_pair's_order": {"agree": 3, "disagree": 0}, "mean_difference": -0.0867, "mean_absolute_difference_as_percent_of_the_mean_size": 10.7, "mean_absolute_difference_in_changes_between_members_as_percent_of_their_mean_size": 7.7}}}, {"quantity": "the reverse barrier, in eV", "methods_and_checks": ["Plane-wave PAW DFT, with waves that fade out about a cutoff of 510 eV and end at 561, the one k-point (¼, ¼, ¼) and 0.01 eV of Gaussian smearing. A learned potential proposed each route, and r²SCAN and HSE06 each relaxed its ends and its elastic band, unless a member's note says otherwise. The other hybrids are single points on HSE06's path, and the other functionals on r²SCAN's. Each member has its own lowest route, so the partner atoms can differ, as well as what the series changes. A route has a start and an end. Each is this route's own local minimum, with the reactants or the products side by side, and their lowest form can lie well under it. Against 10 measured activation energies of H₂'s reaction with dangling bonds and of the H's loss, with zero-point terms, HSE06 was 0.35 eV off on average (16% of their size). That missed our marks, but beat predicting no change between like cases. The others' mean misses were: HISS 0.36 eV (17%), r²SCAN 0.39 eV (18%). At the Si and Ge of a channel, its barriers counted from H₂ in the gas were on average 0.33 eV too low (21%), and its energies to free an H atom 0.48 eV too high (18%). Some of the measured barriers count from H₂ dissolved in the oxide, which could move that first error by 0.1 eV (6%) either way. Those are all in Si, SiGe, SiC or SiO₂, and no other material's, passivant's or step's energy was checked."], "members": [{"member": "25%: a vacancy of O, with amorphous InGa₃Zn₂O₈", "HSE06": 0.13, "HISS": 0.21, "r²SCAN": 0.12}, {"member": "50%: a vacancy of O, with amorphous InGaZnO₄", "note": "The two paths differ in whether In34–O95 changes, so some of the functionals' spread may come from that.", "HSE06": 0.57, "HISS": 0.52, "r²SCAN": 0.64}, {"member": "75%: a vacancy of O, with amorphous In₃GaZn₂O₈", "note": "In r²SCAN the program warned that an end may lie above its minimum, which would make the barrier from it too low. In r²SCAN the path passes a well of at least 0.23 eV, so it is more than one step, and only one of its tops was climbed. The two paths differ in whether Hf170–O229 and In34–O95 change, so some of the functionals' spread may come from that.", "HSE06": 0.5, "HISS": 0.58, "r²SCAN": 0.51}], "agreement": {"margin": 0.05, "all methods": {"on_each_member's_sign": {"agree": 3, "disagree": 0}, "on_each_pair's_order": {"agree": 2, "disagree": 1}}, "HISS against HSE06": {"on_each_member's_sign": {"agree": 3, "disagree": 0}, "on_each_pair's_order": {"agree": 2, "disagree": 1}, "mean_difference": 0.0367, "mean_absolute_difference_as_percent_of_the_mean_size": 17.5, "mean_absolute_difference_in_changes_between_members_as_percent_of_their_mean_size": 29.5}, "r²SCAN against HSE06": {"on_each_member's_sign": {"agree": 3, "disagree": 0}, "on_each_pair's_order": {"agree": 3, "disagree": 0}, "mean_difference": 0.0233, "mean_absolute_difference_as_percent_of_the_mean_size": 7.5, "mean_absolute_difference_in_changes_between_members_as_percent_of_their_mean_size": 18.2}}}, {"quantity": "the reaction energy, in eV", "methods_and_checks": ["Plane-wave PAW DFT, with waves that fade out about a cutoff of 510 eV and end at 561, the one k-point (¼, ¼, ¼) and 0.01 eV of Gaussian smearing. A learned potential proposed each route, and r²SCAN and HSE06 each relaxed its ends and its elastic band, unless a member's note says otherwise. The other hybrids are single points on HSE06's path, and the other functionals on r²SCAN's. Each member has its own lowest route, so the partner atoms can differ, as well as what the series changes. A route has a start and an end. Each is this route's own local minimum, with the reactants or the products side by side, and their lowest form can lie well under it. Against 10 measured activation energies of H₂'s reaction with dangling bonds and of the H's loss, with zero-point terms, HSE06 was 0.35 eV off on average (16% of their size). That missed our marks, but beat predicting no change between like cases. The others' mean misses were: HISS 0.36 eV (17%), r²SCAN 0.39 eV (18%). At the Si and Ge of a channel, its barriers counted from H₂ in the gas were on average 0.33 eV too low (21%), and its energies to free an H atom 0.48 eV too high (18%). Some of the measured barriers count from H₂ dissolved in the oxide, which could move that first error by 0.1 eV (6%) either way. Those are all in Si, SiGe, SiC or SiO₂, and no other material's, passivant's or step's energy was checked."], "members": [{"member": "25%: a vacancy of O, with amorphous InGa₃Zn₂O₈", "HSE06": 0.48, "HISS": 0.49, "r²SCAN": 0.39}, {"member": "50%: a vacancy of O, with amorphous InGaZnO₄", "note": "The two paths differ in whether In34–O95 changes, so some of the functionals' spread may come from that.", "HSE06": 0.43, "HISS": 0.54, "r²SCAN": 0.27}, {"member": "75%: a vacancy of O, with amorphous In₃GaZn₂O₈", "note": "In r²SCAN the program warned that an end may lie above its minimum, which would make the barrier from it too low. In r²SCAN the path passes a well of at least 0.23 eV, so it is more than one step, and only one of its tops was climbed. The two paths differ in whether Hf170–O229 and In34–O95 change, so some of the functionals' spread may come from that.", "HSE06": 0.32, "HISS": 0.33, "r²SCAN": 0.23}], "agreement": {"margin": 0.05, "all methods": {"on_each_member's_sign": {"agree": 3, "disagree": 0}, "on_each_pair's_order": {"agree": 1, "disagree": 0, "too_close_to_tell": 2}}, "HISS against HSE06": {"on_each_member's_sign": {"agree": 3, "disagree": 0}, "on_each_pair's_order": {"agree": 2, "disagree": 0, "too_close_to_tell": 1}, "mean_difference": 0.0433, "mean_absolute_difference_as_percent_of_the_mean_size": 10.6, "mean_absolute_difference_in_changes_between_members_as_percent_of_their_mean_size": 62.5}, "r²SCAN against HSE06": {"on_each_member's_sign": {"agree": 3, "disagree": 0}, "on_each_pair's_order": {"agree": 1, "disagree": 0, "too_close_to_tell": 2}, "mean_difference": -0.113, "mean_absolute_difference_as_percent_of_the_mean_size": 27.6, "mean_absolute_difference_in_changes_between_members_as_percent_of_their_mean_size": 43.8}}}]}